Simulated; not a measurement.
{"film": "silicon-rich hydrogenated amorphous silicon nitride (SiN:H) with 13% H", "guest": "Ge", "charge": "0", "method": "Plane-wave PAW DFT in our DFT code, at Γ, in fixed periodic cells with one added atom of the guest. Many starts were proposed by a learned potential, and r²SCAN found every structure here, with a cutoff of 330 eV, coarse grids and a held total spin. Energies are single points at those structures, with a free spin and the program's search for lower electronic states, in r²SCAN, r²SCAN+rVV10 and PBEsol at 570 eV, and in HSE06 and DD-PBE0 at 510 eV. (The cutoffs are smooth, and the program's warnings quote their upper ends, 10% higher.) Another method may prefer another site, spin or path than r²SCAN's. DD-PBE0 is PBE0 with 1/ε∞ of exact exchange, here 0.25. A full shell with a wide gap was tested for a magnetic state only in r²SCAN. There is no spin–orbit coupling, and no thermal or zero-point term. A cell's highest filled and lowest empty Kohn–Sham levels are given where they lie at the guest, shifted for its images, which can put them outside the gap.", "cells": "The film is modelled by 5 periodic cells, with no surface, which were chosen from 12 for a low energy and a wide gap. Each was built from chosen groups, with no dangling bond, by Wooten, Winer and Weaire's bond switching on our own rough springs, at a chosen 2.6 g/cm³, so its chemistry is assumed, and a deposited film has more defects. The learned potential PET-MAD-S 1.6 then relaxed each, with or without a brief anneal, and kept whichever of 50 or more local disturbances lowered it, and r²SCAN+rVV10 relaxed it to zero stress. This record uses 2 of them.", "check_against_measurements": "This film and charge haven't been checked. In the method's main check, which it missed, singly charged ions' barriers in SiO₂ and As₂Se₃ were about a quarter too low. Six looser comparisons were from 56% too low to 31% too high, and four disputed or doubtful measurements were missed by factors of 2 to 9.", "known_errors": "Cells' barriers scatter by a median 21% of their mean. A missed chain leaves a barrier too high, and a missed site too low. Searched twice as hard from another seed, 11 barriers under 2.8 eV moved by a mean of 7% (37% at worst). Higher ones are usually too high: 11 moved by a mean of 12% (39% at worst), mostly downwards. The RPA, at r²SCAN's structures, differed from 113 full shells' barriers by a mean of 4%, and VASP's r²SCAN from 14 barriers by 1%. In cells four times as large, 9 barriers at charge +1 moved by a mean of 1.4%, and 3 other saddles weren't found again. Real films have rarer and deeper traps, and other defects, than a few small cells do.", "film_alone": {"atoms_in_a_cell": {"Si": 52, "N": 56, "H": 16}, "density_g_per_cm3": 2.63, "r²SCAN_permittivity_at_Γ_as_a_median_of_three_cells": {"static": 7.06, "optical": 4.07}, "gap_at_Γ_eV": {"r²SCAN": 2.62, "r²SCAN+rVV10": 2.59, "PBEsol": 2.21, "HSE06": 3.29, "DD-PBE0": 4.03}, "flaws_summed_over_these_cells": {"Si with 3 bonds": 2}}, "definitions": "A cell's barrier is the highest top on the lowest chain of hops found that takes the guest from its lowest site to a site at least 10 Å away, and counts from the lowest site. The search, in r²SCAN, pulled the guest from the low sites in many directions, ran elastic bands between some of them, converged the saddles that mattered, and relaxed to both sides of each. The other methods were run only at the first site and r²SCAN's one or two highest tops, so they can miss their own highest. It's that atom's own barrier, with no field and no other defect. The charge is the whole cell's, and the barrier has no correction for its images. The film's strain energy is that of its atoms as they stand, with the guest taken away, over the untouched film. Its lasting change compares the last site with the first, each emptied and relaxed. Two of the film's atoms count as bonded up to 0.33 Å over their covalent radii's sum, unless both are Si, Ge, B or P and they share two or more N, O or C neighbours. A bond is listed as broken or made only if their distance also changes by over 0.5 Å, and a metal's contacts with metals, Si or Ge aren't listed.", "this_charge's_mean_energy_over_the_stablest_at_mid-gap_eV": {"r²SCAN": 0.0, "HSE06": 0.0}, "mean_barrier_eV": {"r²SCAN": 3.45, "r²SCAN+rVV10": 3.43, "PBEsol": 3.04, "HSE06": 3.43, "DD-PBE0": 3.44}, "methods_spread_percent_of_r²SCAN's": 12, "methods_agree_on_the_cells'_order": true, "rates": {"about": "log₁₀ of the rate a second of such a move, from each method's mean barrier, with an assumed prefactor of 10¹³ a second, no field, and the film and the charge unchanged. An error of 0.2 eV is 1.5 powers of ten at 400 °C.", "100 °C": {"r²SCAN": -33.6, "r²SCAN+rVV10": -33.3, "PBEsol": -28.1, "HSE06": -33.3, "DD-PBE0": -33.5, "r²SCAN's_slowest_and_fastest_cells": [-47.6, -19.5]}, "400 °C": {"r²SCAN": -12.8, "r²SCAN+rVV10": -12.7, "PBEsol": -9.8, "HSE06": -12.7, "DD-PBE0": -12.8, "r²SCAN's_slowest_and_fastest_cells": [-20.6, -5.0]}}, "by_cell": {"cell 1": {"search": "9 paths that a learned potential proposed, 530 pulls (117 of them drawing together atoms of the film that had lost a bond) and 14 bands met 266 sites and 74 converged saddles, in 24,198 force calls, of which the last 3,957 gained little or nothing.", "barrier_eV": {"r²SCAN": 2.41, "r²SCAN+rVV10": 2.38, "PBEsol": 2.08, "HSE06": 2.4, "DD-PBE0": 2.41}, "r²SCAN": {"lowest_site": {"film's_bonds_changed": {"broken": {"Si–N": 2}, "made": {"Si–N": 1}}, "neighbours_Å": "N 1.95, Si 2.40, Si 2.79", "cell's_moment_μB": 0, "lowest_empty_level": {"over_the_film's_valence_edge_eV": 1.83, "share_on_the_guest": 0.27}, "film's_strain_energy_eV": 2.27, "atoms_within_3.6_Å_of_the_guest_xyz": "N -0.29 -1.43 -1.30; Si -1.47 -0.75 1.75; H 2.19 -0.85 -0.51; H 1.39 1.25 1.56; Si -2.78 0.25 0.03; Si -0.22 -0.87 -2.92; H 2.85 0.92 -0.78; Si -0.44 -3.02 -0.63; Si -2.07 2.37 -0.42; N 1.00 -3.00 0.39; N -1.34 2.69 1.12; N -0.52 0.89 -3.10; Si -0.60 2.38 -2.18; Si 2.43 -2.29 -0.32; N -2.10 0.42 2.84"}, "highest_top": {"distance_from_the_lowest_site_Å": 2.8, "film's_bonds_changed_since_then": {"broken": {"Si–N": 1}, "made": {"Si–N": 2}}, "neighbours_Å": "H 1.71, N 2.37, Si 2.54", "cell's_moment_μB": 0, "highest_filled_level": {"over_the_film's_valence_edge_eV": 0.25, "share_on_the_guest": 0.34}, "lowest_empty_level": {"over_the_film's_valence_edge_eV": 2.28, "share_on_the_guest": 0.36}, "film's_strain_energy_eV": 2.09, "atoms_within_3.6_Å_of_the_guest_xyz": "H 0.77 -1.51 0.26; N -0.86 -1.68 -1.43; Si -0.85 -2.23 0.18; H -0.60 2.40 -0.38; Si 0.71 -1.07 -2.19; H 0.42 0.20 -2.91; H 1.08 1.77 -2.52; H 1.32 0.82 2.89; N 0.40 1.19 3.08; N -2.43 -2.18 0.84; N 2.38 -1.49 -1.92; N -0.74 -1.39 3.05"}, "hops": [{"top_eV": 2.41, "neighbours_at_the_top_Å": "H 1.71, N 2.37, Si 2.54", "next_site_eV": 0.3, "neighbours_there_Å": "H 1.53, H 1.53, Si 2.38, Si 2.40", "guest_moves_Å": 1.7, "film's_largest_move_Å": 4.5, "lesser_sites_passed": 13}, {"top_eV": 1.88, "neighbours_at_the_top_Å": "H 1.61, H 1.67, Si 2.48", "next_site_eV": 0.59, "neighbours_there_Å": "H 1.58, N 2.27, Si 2.46", "guest_moves_Å": 6.9, "film's_largest_move_Å": 4.4, "lesser_sites_passed": 4}, {"top_eV": 2.28, "neighbours_at_the_top_Å": "H 1.50, N 2.09, Si 2.33, Si 2.60", "next_site_eV": -0.01, "neighbours_there_Å": "H 1.51, H 1.51, Si 2.37, Si 2.41", "guest_moves_Å": 1.6, "film's_largest_move_Å": 2.4, "lesser_sites_passed": 1}, {"top_eV": 2.3, "neighbours_at_the_top_Å": "H 2.03, N 2.16", "next_site_eV": 0.87, "neighbours_there_Å": "H 1.53, N 1.88, Si 2.42, Si 2.54", "guest_moves_Å": 2.7, "film's_largest_move_Å": 2.5, "lesser_sites_passed": 8}, {"top_eV": 2.23, "neighbours_at_the_top_Å": "N 2.25, Si 2.33, N 2.45", "next_site_eV": 0.61, "neighbours_there_Å": "H 1.55, N 2.27, Si 2.49", "guest_moves_Å": 3.1, "film's_largest_move_Å": 2.3, "lesser_sites_passed": 4}, {"top_eV": 1.99, "neighbours_at_the_top_Å": "N 2.19, Si 2.42", "next_site_eV": 1.7, "neighbours_there_Å": "N 2.17, Si 2.50", "guest_moves_Å": 0.6, "film's_largest_move_Å": 3.8}], "film's_bonds_changed_at_the_end": {"broken": {"Si–N": 1, "Si–H": 3}, "made": {"Si–N": 2, "Si–H": 3}}, "lasting_change_in_the_film_eV": -0.86}}, "cell 2": {"search": "5 paths that a learned potential proposed, 717 pulls (264 of them drawing together atoms of the film that had lost a bond) and 25 bands met 285 sites and 42 converged saddles, in 30,294 force calls, of which the last 14,450 gained little or nothing.", "barrier_eV": {"r²SCAN": 4.49, "r²SCAN+rVV10": 4.47, "PBEsol": 3.99, "HSE06": 4.47, "DD-PBE0": 4.48}, "r²SCAN": {"lowest_site": {"film's_bonds_changed": {"broken": {"Si–N": 1, "Si–H": 2}, "made": {"Si–H": 1}}, "neighbours_Å": "H 1.52, N 1.96, Si 2.34, Si 2.35", "cell's_moment_μB": 0, "film's_strain_energy_eV": 5.35, "atoms_within_3.6_Å_of_the_guest_xyz": "H -0.76 1.06 -0.79; N 1.91 0.00 -0.45; Si 0.40 0.08 2.30; Si -1.20 -2.02 0.10; H 0.71 2.46 -1.12; Si 2.04 -0.61 -2.08; Si 2.71 1.02 0.72; N 1.86 1.05 2.27; N 0.93 0.50 -2.98; N -2.81 -1.42 -0.46; H -2.88 0.58 1.26; Si -0.06 -2.32 2.33; H 2.59 -1.24 1.83; H 2.49 2.37 0.21; N 1.54 -2.29 -2.17; Si 1.25 2.18 -2.45; Si 1.26 -3.21 -0.74; N -0.53 -3.45 -0.65"}, "highest_top": {"distance_from_the_lowest_site_Å": 8.0, "film's_bonds_changed_since_then": {"broken": {"Si–H": 1, "Si–N": 1}, "made": {"Si–N": 1, "Si–H": 2}}, "neighbours_Å": "Si 2.27, N 2.31, N 2.47", "cell's_moment_μB": 0, "film's_strain_energy_eV": 4.04, "atoms_within_3.6_Å_of_the_guest_xyz": "Si 0.02 -0.41 2.23; N -1.59 -1.68 -0.12; H -0.22 -1.08 -2.11; N -0.98 1.02 2.02; N 1.40 -2.11 -0.49; H -1.82 -1.60 -1.12; Si 1.24 -1.33 -2.04; H -1.10 2.51 -0.18; Si -0.18 -2.78 -0.08; Si -0.63 2.51 1.21; N 2.09 0.13 -1.99; N 2.80 -0.15 1.03; H -0.94 -1.44 2.60; H -2.49 -0.13 -1.91; Si 3.08 0.40 -0.56; N 1.01 2.99 1.29; H -0.14 -3.23 1.29"}, "hops": [{"top_eV": 3.07, "neighbours_at_the_top_Å": "H 1.52, N 1.98, Si 2.29, Si 2.36", "next_site_eV": 1.39, "neighbours_there_Å": "H 1.53, N 1.96, Si 2.31, Si 2.36", "guest_moves_Å": 0.3, "film's_largest_move_Å": 3.5}, {"top_eV": 2.75, "neighbours_at_the_top_Å": "Si 2.22, Si 2.34, N 2.40, Si 2.52, Si 2.64", "next_site_eV": 1.38, "neighbours_there_Å": "N 2.17, Si 2.37, Si 2.50, Si 2.74", "guest_moves_Å": 3.7, "film's_largest_move_Å": 2.1, "lesser_sites_passed": 5}, {"top_eV": 2.73, "neighbours_at_the_top_Å": "H 1.81, Si 2.56, Si 2.90", "next_site_eV": 1.64, "neighbours_there_Å": "H 1.59, N 2.32, Si 2.38", "guest_moves_Å": 2.3, "film's_largest_move_Å": 1.8}, {"top_eV": 4.49, "neighbours_at_the_top_Å": "Si 2.27, N 2.31, N 2.47", "next_site_eV": 3.27, "neighbours_there_Å": "N 1.91, N 2.14, Si 2.23", "guest_moves_Å": 3.3, "film's_largest_move_Å": 1.6, "lesser_sites_passed": 1}, {"top_eV": 4.31, "neighbours_at_the_top_Å": "N 1.81, N 1.93, Si 2.16", "next_site_eV": 1.86, "neighbours_there_Å": "N 1.83, N 1.86, Si 2.31, Si 2.32", "guest_moves_Å": 1.4, "film's_largest_move_Å": 1.2}, {"top_eV": 4.31, "top_is": "the highest point of a pull or a band, as no saddle converged", "neighbours_at_the_top_Å": "N 2.06, Si 2.12, N 2.16, Si 2.39, Si 2.76", "next_site_eV": 1.59, "neighbours_there_Å": "N 2.01, Si 2.29, Si 2.54", "guest_moves_Å": 2.2, "film's_largest_move_Å": 1.7}], "film's_bonds_changed_at_the_end": {"broken": {"Si–H": 1, "Si–N": 1}, "made": {"Si–N": 1, "Si–H": 2}}, "lasting_change_in_the_film_eV": -0.99}}}, "run_times": ["further relaxations at one charge, in r²SCAN at the searches' cutoff, in our DFT code, 2 runs (125 atoms): 1,804 to 4,532 s each on 8 vCPUs (Intel Xeon).", "a stretch of the search for hops, in r²SCAN at the searches' cutoff, in our DFT code, 8 runs (125 atoms): 3 to 7,708 s each on 16 vCPUs (AMD EPYC 9755, Intel Xeon, Intel Xeon 6975P-C).", "searches for saddles and their ends with a learned potential, and not DFT, 4 runs (125 atoms): 441 to 622 s each on one shared H100.", "saddles from proposed paths, in r²SCAN at the searches' cutoff, in our DFT code, 2 runs (125 atoms): 1,466 to 4,971 s each on 8 vCPUs (AMD EPYC, AMD EPYC 9755).", "bands that could complete a lower chain, in r²SCAN at the searches' cutoff, in our DFT code, 2 runs (125 atoms): 59 to 61 s each on one H100.", "a stretch of the search for hops, in r²SCAN at the searches' cutoff, in our DFT code, 2 runs (125 atoms): 430 to 1,820 s each on one H100.", "single points in r²SCAN, with the search for lower states, in our DFT code, 8 runs (124 to 125 atoms): 102 to 413 s each on 8 vCPUs (AMD EPYC 9755, Intel Xeon 6975P-C).", "single points in r²SCAN, then r²SCAN+rVV10, then PBEsol, with the search for lower states, in our DFT code, 6 runs (125 atoms): 104 to 236 s each on 8 vCPUs (AMD EPYC 9755).", "single points in HSE06, then DD-PBE0, with the search for lower states, in our DFT code, 6 runs (125 atoms): 25 to 36 s each on one H100.", "relaxations of the film with the guest taken out, in r²SCAN at the searches' cutoff, in our DFT code, 2 runs (124 atoms): 172 to 197 s each on 4 vCPUs (AMD EPYC 9755)."]}